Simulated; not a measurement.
{"formula": "Na2Cu4S3", "space_group": "C2/m", "property": "point defect", "of": {"defect": "Cu vacancy", "site": ["Cu", "4i", 0.4843, 0, 0.6178]}, "method": {"name": "r²SCAN supercell at one k-point, searched from several starting structures in PBEsol, corrected for its size, and set against HSE06's band edges", "program": "VASP 6.6.1, with our DFT code for the band edges and the permittivity, and pydefect 0.10.1 for the correction"}, "notes": ["Only the nearest neighbours are listed, so longer bonds may be left out.", "The remaining notes are on the crystal's structure and ground state.", "r²SCAN puts Cu's and Ag's filled d levels too high, so such a compound's gap is typically 0.6 to 1.1 eV too narrow, and can close."], "structure": {"cell": {"a": 15.959, "b": 3.798, "c": 10.198, "beta": 107.92}, "sites": [["Na", "4i", 0.1688, 0, 0.3423], ["Na", "4i", 0.3122, 0, 0.1573], ["Cu", "4i", 0.0896, 0, 0.0079], ["Cu", "4i", 0.0863, 0, 0.5869], ["Cu", "4i", 0.475, 0, 0.8676], ["Cu", "4i", 0.4843, 0, 0.6178], ["S", "4i", 0.0282, 0, 0.7722], ["S", "4i", 0.3355, 0, 0.8859], ["S", "4i", 0.3509, 0, 0.4554]], "relaxed_in": "r²SCAN", "starting_structure": "a measured one from the Crystallography Open Database"}, "values": {"host_band_gap_eV": 0.78, "stable_charges": [0, -1], "transition_levels": [{"charges": "0/-1", "above_valence_band_eV": 0.03, "below_conduction_band_eV": 0.74, "kind": "shallow acceptor"}], "formation_energy_with_fermi_level_at_valence_band_top_eV": {"0": 0.06, "-1": 0.09}, "formation_energy_with_fermi_level_in_mid_gap_eV": -0.3, "growth_for_these_energies": {"favours_the_defect": "most", "chemical_potentials_from_elements_at_0_K_eV": {"Cu": 0.0}, "in_equilibrium_with": ["the phases into which the crystal would decompose, in its place", "elemental Cu"]}}, "ground_state": {"method": "r²SCAN", "program": "our DFT code", "energy_above_hull_meV_per_atom": 19, "magnetic_order": "none"}, "notes_on_the_results": {"notes": ["Charges from +1 to −1 were calculated, in a supercell of 54 atoms whose images lie 9.8 Å apart. There, at one mean-value k-point, away from Γ, VASP relaxed 14 defect structures with PBEsol, and then, with r²SCAN, the best at each charge that the defect held. A relaxation stops, often at its first step in the second functional, once it is predicted to gain under 4 meV more in the first or 8 meV in the second, and that gain is counted. One that runs out of steps may have up to 50 meV left. The size correction (after Kumagai and Oba) uses a static permittivity of 10.3 to 16.0 by axis, from our DFT code's perturbation theory with r²SCAN. That functional gives this crystal a direct gap of only 0.13 eV, so the permittivity is a rough one, from a coarse k-mesh that avoids the points of high symmetry. Of three sites it is on the one that is lowest at a charge of −1, by 0.16 and 0.53 eV in PBEsol. Its other charges were started only there, and on another site its levels may differ. Of the four sites that Cu has, only three were calculated.", "Aligned by the mean electrostatic potential, HSE06's valence-band top lies 0.61 eV below r²SCAN's, and its conduction-band bottom 0.03 eV above r²SCAN's, whose gap is 0.14 eV with the supercell's settings. Unless it is said below, a deep level stays put while those edges move, so its depth changes by that edge's shift.", "The level (0/−1) is shallow: no deeper state of its hole was found by a search that began in PBEsol, and a hydrogen-like model with a calculated band mass of 0.43 free-electron masses binds it by roughly 0.032 eV.", "At a charge of −1, one Cu atom nearby moves 1.3 Å, to lie between two empty sites, and then has 2 S at 2.18 Å and 4 Cu at 2.50 Å.", "These energies put the crystal 19 meV per atom above its competing phases of other formulas, which is within the functional's error, so it is taken as level with them, which narrows the chemical potentials' range or fixes them.", "With the Fermi level less than 0.69 eV below the conduction-band bottom its energy is below zero, so it would form until it had pushed the Fermi level back."], "on_the_method": {"known_error": "This sort of defect wasn't checked systematically, but donors' levels deeper than 0.1 eV were 0.4 eV from measured ones on average, and anion vacancies' 0.6 eV; formation energies were 0.5 eV off for Schottky and Frenkel pairs, nearly all in halides, and a like calculation of neutral oxygen vacancies was 0.8 eV off."}}, "run_times": {"this_property": ["Our DFT code, r²SCAN single point (18 atoms, 36 k-points): 15 s on 4 vCPUs (AMD EPYC).", "Our DFT code, HSE06 single point, 2 runs (18 atoms, 60 k-points): 3.0 to 3.8 min each on 16 vCPUs (AMD EPYC).", "Our DFT code, HSE06 single point with band energies (18 atoms, 60 k-points, bands at 5 k-points): 6.9 min on 16 vCPUs (AMD EPYC).", "Our DFT code, r²SCAN single point with band energies (18 atoms, 60 k-points, bands at 4 k-points): 18 s on 4 vCPUs (AMD EPYC).", "Our DFT code, r²SCAN DFPT permittivity and Born charges with their ground state (18 atoms, 36 k-points): 5.8 min on 16 vCPUs (AMD EPYC).", "Our DFT code, r²SCAN DFPT Γ-point phonons with their ground state (18 atoms, 36 k-points): 30 min on 16 vCPUs (AMD EPYC).", "pydefect, finite-size charge corrections, 13 runs: 2 to 4 s each on 4 vCPUs (AMD EPYC), summing to 35 s.", "Its runs, timed or not, include those on the perfect crystal, and any on an element, but not those behind its hull of competing phases."]}}